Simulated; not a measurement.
{"formula": "Ti2TeS2", "space_group": "P2_1/m", "property": "orbital make-up of the electronic states", "method": {"name": "r²SCAN, with Löwdin's projections of the states", "program": "our DFT code", "known_error": "In our tests on 61 crystals, our DFT code and VASP agreed within 0.05 eV on a centre and 1 point on a share nine times in ten, but another choice of orbitals often changes a share by 10 to 60% of itself, and typically moves a centre by 0.1 eV, or by 0.3 for an early metal's d and 0.7 for a metal's p."}, "notes": ["Our DFT code projects the states on free atoms' orbitals, made orthogonal by Löwdin's method, and our own script averages over energy, so counts and shares are approximate.", "A shell's centre is the mean energy of the middle 80% of its filled states, over all its element's atoms, and its marks are the means around their 10% and 90% points. Its count includes its share of the bonds, so a formally empty shell has one too.", "Energies are from the Fermi level, and states are counted down to −17 eV. A shell may have gaps between its marks, so its centre is a mean and needn't be a level. Weight in a distant band can pull a mark far out, and the centre too.", "Densities of states are of both spins, and are converged to about 5%, except beside narrow peaks and in dips. Those at the Fermi level are averaged over about 0.1 eV, so beside a steep edge they take in its tail.", "The rest of the states lies in shells that aren't named, such as most elements' outer s, or in no orbital, as between the atoms. Most metals' empty p shells aren't projected on, so their neighbours' counts and shares take in part of that weight.", "These states are calculated without spin–orbit coupling, which would split Te 5p."], "caution": "The crystal's structure or ground state is in some doubt; see the notes after the results.", "structure": {"cell": {"a": 6.366, "b": 3.548, "c": 9.264, "beta": 104}, "sites": [["Ti", "2e", 0.1469, 0.25, 0.1905], ["Ti", "2e", 0.2797, 0.25, 0.5027], ["Te", "2e", 0.7377, 0.25, 0.0009], ["S", "2e", 0.5206, 0.25, 0.3374], ["S", "2e", 0.96, 0.25, 0.6472]], "relaxed_in": "r²SCAN", "starting_structure": "a calculated one from the Open Quantum Materials Database"}, "values": {"filled_shells": {"Ti 3d": {"electrons_per_atom": 2.8, "centre_eV": -2.73, "lower_mark_eV": -7.3, "upper_mark_eV": -0.4}, "Te 5s": {"electrons_per_atom": 1.8, "centre_eV": -11.34, "lower_mark_eV": -12.2, "upper_mark_eV": -8.4}, "Te 5p": {"electrons_per_atom": 4.4, "centre_eV": -2.89, "lower_mark_eV": -5.2, "upper_mark_eV": -1.1}, "S 3p": {"electrons_per_atom": 4.7, "centre_eV": -4.58, "lower_mark_eV": -6.1, "upper_mark_eV": -3.0}}, "states_at_the_fermi_level_per_eV_per_atom": 0.082, "mean_states_per_eV_per_atom_in_ranges_from_the_fermi_level": {"−1.5 to 0 eV": 0.44, "−0.3 to 0 eV": 0.21, "0 to 0.3 eV": 0.52, "0 to 1.5 eV": 1.08}, "shares_at_the_fermi_level_percent": {"Ti 3d": 83, "Te 5p": 6, "S 3p": 6, "the rest": 4}, "states_at_the_fermi_level_per_eV_per_atom_of_its_element": {"Ti 3d": 0.17, "Te 5s": 0.001, "Te 5p": 0.026, "S 3p": 0.012}}, "ground_state": {"method": "r²SCAN", "program": "our DFT code", "energy_above_hull_meV_per_atom": 82, "magnetic_order": "none"}, "notes_on_the_results": {"notes": ["Within 1.5 eV of the Fermi level the density of states, per eV and atom and averaged over about 0.1 eV, is highest (1.53) at +0.50 eV. It stays above half of that from +0.23 to +1.38 eV. Within 1.5 eV of the Fermi level it is lowest (0.072) at −0.05 eV.", "The remaining notes are on the crystal's structure and ground state.", "The ground state's bands, in r²SCAN, touch or overlap only slightly, and that functional can close a real gap."]}, "run_times": {"this_property": ["Our DFT code, r²SCAN single point with density of states (10 atoms, 240 k-points, 1,672-point k-mesh for the density of states): 49 s on 16 vCPUs (Intel Xeon)."]}}